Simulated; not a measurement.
{"formula": "Y2Rh5SnSi2", "space_group": "P4/mbm", "property": "orbital make-up of the electronic states", "method": {"name": "r²SCAN, with Löwdin's projections of the states", "program": "our DFT code", "known_error": "In our tests on 61 crystals, our DFT code and VASP agreed within 0.05 eV on a centre and 1 point on a share nine times in ten, but another choice of orbitals often changes a share by 10 to 60% of itself, and typically moves a centre by 0.1 eV, or by 0.3 for an early metal's d and 0.7 for a metal's p."}, "notes": ["Our DFT code projects the states on free atoms' orbitals, made orthogonal by Löwdin's method, and our own script averages over energy, so counts and shares are approximate.", "A shell's centre is the mean energy of the middle 80% of its filled states, over all its element's atoms, and its marks are the means around their 10% and 90% points. Its count includes its share of the bonds, so a formally empty shell has one too.", "Energies are from the Fermi level, and states are counted down to −12 eV, or −17 for Y 4d, Sn 5s, Sn 5p and Si 3p. A shell may have gaps between its marks, so its centre is a mean and needn't be a level. Weight in a distant band can pull a mark far out, and the centre too.", "Densities of states are of both spins, and are converged to about 5%, except beside narrow peaks and in dips. Those at the Fermi level are averaged over about 0.1 eV, so beside a steep edge they take in its tail.", "The rest of the states lies in shells that aren't named, such as most elements' outer s, or in no orbital, as between the atoms. Most metals' empty p shells aren't projected on, so their neighbours' counts and shares take in part of that weight.", "The d shell of Y is wide enough to take in part of the neighbours' states, so its weight in the filled states and at the Fermi level can be too high.", "These states are calculated without spin–orbit coupling, which would split Sn 5p."], "structure": {"cell": {"a": 9.745, "c": 3.51}, "sites": [["Y", "4g", 0.1764, 0.6764, 0], ["Rh", "2c", 0, 0.5, 0.5], ["Rh", "8j", 0.0695, 0.218, 0.5], ["Sn", "2a", 0, 0, 0], ["Si", "4g", 0.3792, 0.8792, 0]], "relaxed_in": "r²SCAN", "starting_structure": "a calculated one from the Alexandria database"}, "values": {"filled_shells": {"Y 4d": {"electrons_per_atom": 2.0, "centre_eV": -3.37, "lower_mark_eV": -7.4, "upper_mark_eV": -0.9}, "Rh 4d": {"electrons_per_atom": 8.4, "centre_eV": -3.19, "lower_mark_eV": -5.3, "upper_mark_eV": -1.6}, "Sn 5s": {"electrons_per_atom": 1.3, "centre_eV": -8.32, "lower_mark_eV": -9.6, "upper_mark_eV": -4.1}, "Sn 5p": {"electrons_per_atom": 2.7, "centre_eV": -3.7, "lower_mark_eV": -6.1, "upper_mark_eV": -1.2}, "Si 3p": {"electrons_per_atom": 2.7, "centre_eV": -4.72, "lower_mark_eV": -6.4, "upper_mark_eV": -1.7}}, "states_at_the_fermi_level_per_eV_per_atom": 0.44, "mean_states_per_eV_per_atom_in_ranges_from_the_fermi_level": {"−1.5 to 0 eV": 0.35, "−0.3 to 0 eV": 0.34, "0 to 0.3 eV": 0.52, "0 to 1.5 eV": 0.67}, "shares_at_the_fermi_level_percent": {"Rh 4d": 46, "Y 4d": 18, "Sn 5p": 7, "Si 3p": 7, "Sn 5s": 1, "the rest": 21}, "states_at_the_fermi_level_per_eV_per_atom_of_its_element": {"Y 4d": 0.4, "Rh 4d": 0.41, "Sn 5s": 0.066, "Sn 5p": 0.31, "Si 3p": 0.15}}, "ground_state": {"method": "r²SCAN", "program": "our DFT code", "energy_above_hull_meV_per_atom": 32, "magnetic_order": "none"}, "notes_on_the_results": {"notes": ["Within 1.5 eV of the Fermi level the density of states, per eV and atom and averaged over about 0.1 eV, is highest (0.92) at +1.15 eV. It stays above half of that from +0.03 to +1.48 eV. Within 1.5 eV of the Fermi level it is lowest (0.20) at −0.45 eV."]}, "run_times": {"this_property": ["Our DFT code, r²SCAN single point with density of states (20 atoms, 160 k-points, 931-point k-mesh for the density of states): 80 s on 16 vCPUs (Intel Xeon)."]}}